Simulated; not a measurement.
{"formula": "LaAs2", "space_group": "Cc", "property": "self-trapping of a carrier as a small polaron", "of": {"carrier": "hole"}, "method": {"name": "r²SCAN supercell at one k-point, searched from several distortions in PBEsol, with the carrier's self-interaction avoided by taking its energy from an orbital of the distorted, neutral cell and its forces from a run with a twentieth of it", "program": "VASP 6.6.1, with our DFT code for the permittivities", "known_error": "In 34 cases in oxides and halides, of which only three were free holes, it agreed with measurement on whether a carrier traps itself."}, "notes": ["A starting distortion around a single atom was calculated for As, and for no other element.", "Only a few of the crystal's bonds and sites were distorted, so a trap elsewhere isn't ruled out."], "caution": "Some of these results are doubtful; see the notes after them.", "structure": {"cell": {"a": 12.981, "b": 14.556, "c": 9.155, "beta": 134.81}, "sites": [["La", "4a", 0, 0.0405, 0], ["La", "4a", 0.1048, 0.4584, 0.304], ["La", "4a", 0.1833, 0.2218, 0.6023], ["La", "4a", 0.3898, 0.1973, 0.2067], ["As", "4a", 0.0803, 0.1286, 0.7864], ["As", "4a", 0.2029, 0.3772, 0.0967], ["As", "4a", 0.2926, 0.1274, 0.4276], ["As", "4a", 0.3136, 0.0256, 0.6752], ["As", "4a", 0.3201, 0.3735, 0.9687], ["As", "4a", 0.3947, 0.3725, 0.6937], ["As", "4a", 0.479, 0.1188, 0.9879], ["As", "4a", 0.4858, 0.2477, 0.6289]], "relaxed_in": "r²SCAN", "starting_structure": "a measured one from the Crystallography Open Database"}, "values": {"trapping_energy_eV": 0.0}, "ground_state": {"method": "r²SCAN", "program": "our DFT code", "energy_above_hull_meV_per_atom": 0, "magnetic_order": "none"}, "notes_on_the_results": {"notes": ["The supercell has 48 atoms, and its images lie 9.8 Å apart. In that cell, at one mean-value k-point, away from Γ, VASP relaxed seven starting distortions with PBEsol, in which none bound the hole, and then the likeliest of them with r²SCAN. In r²SCAN, at that k-point, the undistorted cell's highest filled orbital is 71% on As and 29% on La, counting only what lies within spheres about the atoms.", "No self-trapped hole was found. From the likeliest starting structure it spread too far to count as localised in both functionals, even when the forces that it exerts on the atoms were artificially increased. So the trapping energy is given as 0. A large polaron, wider than the cell, isn't ruled out.", "Another form of this crystal is 1 meV per atom lower, so this one may be unstable to a distortion that this supercell can't hold.", "The remaining notes are on the crystal's structure and ground state.", "At its size, the gap in r²SCAN is typically 20 to 40% too narrow, by our tests, and can be under half the real one."]}, "run_times": {"this_property": ["Our DFT code, r²SCAN single point (24 atoms, 16 k-points): 32 s on 4 vCPUs (Intel Xeon).", "Our DFT code, r²SCAN DFPT Γ-point phonons, permittivity and Born charges with their ground state (24 atoms, 48 k-points, further k-points of its own for the field's response): 14 min on 16 vCPUs (Intel Xeon)."]}}